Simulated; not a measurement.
{"formula": "Sr2MgBiSb", "space_group": "Cmc2_1", "property": "lattice thermal conductivity", "of": {"temperature_K": 300}, "method": {"name": "the phonons' Boltzmann equation with three-phonon, four-phonon and isotope scattering, and wave-like tunnelling between branches, on forces from r²SCAN+rVV10", "program": "The DFT code, phono3py 4.13 and FourPhonon 1.3, with our own scripts for the force constants", "known_error": "In our test of r²SCAN near 300 K on 44 crystals that are bonded in three dimensions, it lay typically 13% above single crystals' measured values and 50% above polycrystals', and one in ten was off by a factor of 2."}, "notes": ["The crystal is taken as perfectly ordered, and any mixing of its elements on one kind of site, as in a solid solution, would usually lower the conductivity, and greatly if their masses differ widely.", "The conductivity is a mean over directions, for the perfect lattice as it is at 0 K, whether or not that survives to this temperature.", "The force constants were fitted to the forces in 142 randomly displaced supercells, with Born charges found by perturbation theory with r²SCAN.", "The strongest bonds set the cubic forces' share, which says little of a loosely held atom.", "The carriers' medians are weighted by the heat that each mode carries, and that of the free path needn't be the product of the other two. These medians follow whichever modes still carry the heat, so more scattering can raise them.", "Branches are counted from the lowest at each wavevector.", "The phonons' mesh has 810 wavevectors, and a listed mode's share of the heat is that of all its equivalent wavevectors together. The modes nearest Γ also stand for the longer waves that the mesh misses, so their shares, and those of the lowest frequencies, depend on the mesh.", "Tunnelling between branches is in the conductivity, and is left out of the shares of the heat and of the medians.", "An element's sites are numbered in the order in which the structure lists them.", "Wavevectors q are in the reciprocal axes of the conventional cell. After ≡ comes the shortest equivalent one.", "The vibrations are calculated without spin–orbit coupling, which can shift them with such heavy atoms.", "The remaining notes are on the crystal's structure and ground state.", "Without spin–orbit coupling, the gap in r²SCAN+rVV10 of a compound of Pb, Bi or Po can be far wider than the real one, as it is in PbTe and Bi₂Te₃.", "With spin–orbit coupling a gap in r²SCAN+rVV10 is usually too narrow, so it needn't be nearer the real one than the gap without."], "values": {"conductivity_W_per_m_K": 1.8, "conductivity_by_axis_W_per_m_K": {"a": 2.4, "b": 1.4, "c": 1.7}, "isotopically_pure_conductivity_W_per_m_K": 1.8, "conductivity_in_100_nm_grains_W_per_m_K": 1.3, "conductivity_by_axis_within_one_100_nm_grain_W_per_m_K": {"a": 1.6, "b": 0.9, "c": 1.2}, "frequency_below_which_heat_is_carried_in_100_nm_grains_cm-1": {"50%": 41, "90%": 92}, "percent_of_heat_by_the_lowest_three_branches_in_100_nm_grains": 63, "lattice_thermal_diffusivity_mm2_per_s": 1.6, "isochoric_heat_capacity_MJ_per_m3_K": 1.16, "heat_carriers": {"median_free_path_nm": 29, "median_speed_km_per_s": 1.6, "median_lifetime_ps": 15, "percent_of_heat_capacity_that_carries_half_the_heat": 1.2}, "frequency_below_which_heat_is_carried_cm-1": {"50%": 32, "90%": 82}, "percent_of_heat_by_frequency_cm-1": {"0 to 20": 24, "20 to 30": 22, "30 to 40": 17, "40 to 50": 10, "50 to 60": 8, "60 to 70": 5, "70 to 80": 4, "80 to 90": 3, "90 to 100": 3, "over 100": 5}, "percent_of_heat_by_branch": {"1": 25, "2": 21, "3": 27, "4": 3, "5": 3, "6": 3, "7 to 30": 17}, "modes_that_carry_the_most_heat": [{"branch": 3, "at": "q = (1/15, 0, 0)", "equivalent_wavevectors": 2, "frequency_cm-1": 18, "speed_km_per_s": 3.7, "lifetime_ps": 91, "percent_of_heat": 3.5}, {"branch": 3, "at": "q = (0, 1/3, 1/9)", "equivalent_wavevectors": 4, "frequency_cm-1": 24, "speed_km_per_s": 2.9, "lifetime_ps": 47, "percent_of_heat": 2.4}, {"branch": 3, "at": "q = (0, 1/3, 0)", "equivalent_wavevectors": 2, "frequency_cm-1": 20, "speed_km_per_s": 3.2, "lifetime_ps": 59, "percent_of_heat": 2.4}, {"branch": 3, "at": "q = (0, 0, 1/9)", "equivalent_wavevectors": 2, "frequency_cm-1": 13, "speed_km_per_s": 2.6, "lifetime_ps": 120, "percent_of_heat": 2.3}, {"branch": 1, "at": "q = (1/15, 0, 1/9)", "equivalent_wavevectors": 4, "frequency_cm-1": 11, "speed_km_per_s": 1.6, "lifetime_ps": 170, "percent_of_heat": 2.3}, {"branch": 3, "at": "q = (1/15, 0, 1/9)", "equivalent_wavevectors": 4, "frequency_cm-1": 24, "speed_km_per_s": 3.6, "lifetime_ps": 33, "percent_of_heat": 2.1}, {"branch": 2, "at": "q = (1/15, 1/3, 1/9)", "equivalent_wavevectors": 8, "frequency_cm-1": 18, "speed_km_per_s": 1.9, "lifetime_ps": 56, "percent_of_heat": 2.1}, {"branch": 3, "at": "q = (1/15, 1/3, 1/9)", "equivalent_wavevectors": 8, "frequency_cm-1": 32, "speed_km_per_s": 3.3, "lifetime_ps": 16, "percent_of_heat": 1.8}], "heat_capacity_weighted_anharmonic_linewidth_percent_of_frequency": 1.6, "cubic_forces_at_classical_thermal_displacements_percent_of_harmonic": 19, "four_phonon_percent_of_heat_carrying_phonons_scattering": 6, "tunnelling_percent_of_conductivity": 4}, "structure": {"cell": {"a": 4.802, "b": 17.878, "c": 8.069}, "sites": [["Sr", "4a", 0, 0.0297, 0], ["Sr", "4a", 0, 0.2056, 0.3367], ["Mg", "4a", 0, 0.4046, 0.1571], ["Bi", "4a", 0, 0.4336, 0.7879], ["Sb", "4a", 0, 0.1708, 0.7431]], "relaxed_in": "r²SCAN+rVV10", "starting_structure": "a calculated one from the Open Quantum Materials Database"}, "ground_state": {"method": "r²SCAN+rVV10", "program": "dft", "energy_above_hull_meV_per_atom": 1, "magnetic_order": "none"}, "notes_on_the_results": {"notes": ["The conductivity would be 7% higher without four-phonon scattering, and 1% lower in the relaxation-time approximation.", "Our own correction for the longest sound waves, which phono3py's mesh samples poorly, gives 11% of the conductivity.", "The grains' walls are taken to scatter every phonon. The conductivity in grains includes 0.08 W/(m K) of tunnelling, which was calculated again with the walls' scattering added to the modes' widths. The values by axis within one grain include tunnelling.", "Tunnelling isn't calculated again for the mean values without four-phonon scattering and with one isotope of each element, but is held at 0.07 W/(m K).", "By the fitted force constants, the lowest optical mode at Γ is 49 cm⁻¹, moving the atoms mostly along b, with 57% of its kinetic energy on Bi, 24% on Sr (15% on Sr2) and 18% on Sb; and the lowest mode of the waves that double the cell, at q = (1, 0, 1/2) ≡ (0, 1, 1/2), is 25 cm⁻¹, with 44% of its kinetic energy on Sr (32% on Sr2 and 12% on Sr1), 33% on Sb and 21% on Bi. Under 40 cm⁻¹ the fit can be off by tens of cm⁻¹, and can hide a weak instability. A mode can be low because its atoms are heavy, so these shares needn't show which atom is held most loosely.", "A separate calculation of its harmonic spectrum, by frozen waves, found no imaginary mode at its own wavevectors."]}, "run_times": {"this_property": ["Drawing of randomly displaced supercells: 1 s on 4 vCPUs (Intel Xeon).", "r²SCAN+rVV10 single point, 146 runs: from 6 s (40 atoms, 4 k-points) to 31 s (50 atoms, 2×2×2 k-mesh) on 16 vCPUs (AMD EPYC), summing to 32 min.", "r²SCAN DFPT permittivity and Born charges with their ground state (10 atoms, 80 k-points, further k-points of its own for the field's response): 59 s on 16 vCPUs (AMD EPYC).", "phono3py and FourPhonon, phonon Boltzmann transport with three-phonon scattering and randomly sampled four-phonon processes, after a fit of force constants to given forces (10 atoms, 810 three-phonon q-points): 3.2 min on 16 vCPUs (Intel Xeon).", "Together these used 9.6 vCPU-hours."]}}